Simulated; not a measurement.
{"formula": "PdTe2", "space_group": "P-3m1", "property": "relaxed structure and ground state", "method": {"name": "PBE", "program": "VASP 6.6.1", "in_general": "The crystal is relaxed with density functional theory in VASP, a plane-wave PAW code, using PBE, a GGA functional, with spin. DFT starts from a learned potential's guess (PET-MAD or PET-OMat) where that lies near the starting structure, and from the starting structure too where the guess goes far. A few collinear magnetic orders are tried wherever a moment survives, and the relaxation keeps the starting symmetry unless such an order lowers it. All this is at 0 K, for perfectly ordered crystals, without zero-point energy, spin–orbit coupling, a Hubbard U or long-range dispersion forces. VASP gives the energies, forces and stresses, and our own optimiser moves the atoms and the cell, with the stress corrected for the finite cutoff."}, "values": {"volume_Å3_per_atom": 25.27, "density_g_per_cm3": 7.92, "formation_energy_eV_per_atom": -0.332, "band_gap_eV": 0.0, "magnetic_order": "none"}, "structure": {"cell": {"a": 4.101, "c": 5.205}, "sites": [["Pd", "1a", 0, 0, 0], ["Te", "2d", "1/3", "2/3", 0.2627]], "relaxed_in": "PBE", "starting_structure": "a measured one from the Crystallography Open Database", "before_relaxation": {"space_group": "P-3m1", "cell": {"a": 4.024, "c": 5.113}, "sites": [["Pd", "1a", 0, 0, 0], ["Te", "2d", "1/3", "2/3", 0.2663]]}}, "measured": ["Measured at 113 K: a = 4.024 Å and c = 5.113 Å (Pell et al., Acta Crystallographica C, 1996; COD 2004955). The relaxed volume is 5.7% larger. In the measured cell, the relaxed fractional coordinates put every atom within 0.02 Å of its measured place."], "notes_on_the_results": {"notes": ["Relaxed PdTe₂: space group P-3m1, 3 atoms in the primitive cell, 25.27 Å³ per atom, 7.92 g/cm³", "Neighbours: Pd has 6 Te at 2.73 Å [PdTe₆ octahedron, angles 83 to 97°]. Te has 3 Pd at 2.73 Å.", "The strongest bonds, judged by their lengths, form layers, and the shortest contact between those is Te–Te at 3.42 Å.", "Formation energy: −0.332 eV per atom, from fcc Pd (space group Fm-3m, ferromagnetic in PBE, unlike the real metal) and trigonal Te (space group P3_121).", "Magnetism: no moments. No lower state came from starting with parallel spins.", "Band gap (PBE): none, so it is a metal. The density of states at the Fermi level, averaged over about 0.1 eV, is 0.50 per eV per atom."]}, "run_times": {"this_calculation": ["VASP, PBE single point, 3 runs (3 atoms, light settings): from 8 s (384 k-points) to 26 s (384 k-points, spin-polarised) on 16 vCPUs (AMD EPYC), summing to 57 s.", "The learned potential PET-OMat, finite-difference Hessian to precondition DFT's relaxation, 2 runs (3 atoms): 9 to 10 s each on 4 vCPUs (AMD EPYC).", "VASP, PBE relaxation, 2 runs (3 atoms): 30 s (288 k-points, 4 steps) and 49 s (1,690 k-points, 3 steps) on 16 vCPUs (AMD EPYC).", "VASP, PBE single point with band energies (3 atoms, 800 k-points, bands at 208 k-points): 45 s on 16 vCPUs (AMD EPYC).", "Together these used 50 vCPU-minutes."]}}